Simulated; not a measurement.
{"series": "Loss of iPr-amd from M(iPr-amd)3 as a radical, in the gas", "what_changes": "the central atom, M", "about": "These values are gathered from the members' own records, and the series may have further members that aren't given here. A pair of members is compared in the methods that have both. The methods disagree on it if two put it in opposite orders, each by more than any stated margin, and it's otherwise too close to tell if one is within that margin. Signs are counted likewise. A percentage is null where the mean size is within the margin. Agreement between methods doesn't show that they're right.", "quantities": [{"quantity": "the reaction's enthalpy at 298 K, in kJ/mol", "methods_and_checks": [{"for": ["Sc(iPr-amd)3", "Y(iPr-amd)3", "La(iPr-amd)3", "Cr(iPr-amd)3", "Mo(iPr-amd)3", "Fe(iPr-amd)3", "Ru(iPr-amd)3", "Co(iPr-amd)3", "Rh(iPr-amd)3", "Ir(iPr-amd)3"], "about": "Single points, in Gaussian bases, on PBE0-D3(BJ) structures, with shared vibrational and spin–orbit terms. CCSD(T) is in a triple-zeta basis, with MP2's correction to quadruple zeta. A member may never have been made. The check that follows covers only the members that are marked as within it. On 30 measured transition metals' bond enthalpies (nearly all to F, Cl or methyl, and none of them to Zr or Hf), ωB97M-V is off by a mean of 18 kJ/mol (4.8%), and passes the marks that were set beforehand."}, {"for": ["Al(iPr-amd)3", "Ga(iPr-amd)3", "In(iPr-amd)3"], "about": "Single points, in Gaussian bases, on PBE0-D3(BJ) structures, with shared vibrational and spin–orbit terms. CCSD(T) is in a triple-zeta basis, with MP2's correction to quadruple zeta. A member may never have been made. The check that follows covers only the members that are marked as within it. On 36 measured main-group bond enthalpies (nearly all to H, halogens or alkyls, and none of them to Ga or In), ωB97M-V is off by a mean of 10 kJ/mol (3.1%), and passes the marks that were set beforehand."}], "members": [{"member": "Sc(iPr-amd)3", "ωB97M-V": 481.0, "PBE0-D3(BJ)": 456.6, "r²SCAN-D4": 444.9, "ωB97M(2)": 486.1}, {"member": "Y(iPr-amd)3", "note": "Without the double hybrid the functionals' values of the reaction energy still span 49 kJ/mol, and no CCSD(T) decides between them.", "ωB97M-V": 517.9, "PBE0-D3(BJ)": 480.4, "r²SCAN-D4": 469.2, "ωB97M(2)": 506.0}, {"member": "La(iPr-amd)3", "note": "Without the double hybrid the functionals' values of the reaction energy still span 49 kJ/mol, and no CCSD(T) decides between them.", "ωB97M-V": 490.9, "PBE0-D3(BJ)": 457.1, "r²SCAN-D4": 441.8, "ωB97M(2)": 476.8}, {"member": "Cr(iPr-amd)3", "ωB97M-V": 303.6, "PBE0-D3(BJ)": 274.5, "r²SCAN-D4": 309.1, "ωB97M(2)": 318.7}, {"member": "Mo(iPr-amd)3", "ωB97M-V": 391.3, "PBE0-D3(BJ)": 359.6, "r²SCAN-D4": 364.0, "ωB97M(2)": 394.6}, {"member": "Fe(iPr-amd)3", "note": "The methods disagree on the spin of Fe(iPr-amd)3: the doublet is lower in ωB97M(2). Every value is for the sextet.", "ωB97M-V": 183.3, "PBE0-D3(BJ)": 172.3, "r²SCAN-D4": 200.6, "ωB97M(2)": 183.6}, {"member": "Ru(iPr-amd)3", "ωB97M-V": 306.0, "PBE0-D3(BJ)": 289.8, "r²SCAN-D4": 298.8, "ωB97M(2)": 329.6}, {"member": "Co(iPr-amd)3", "note": "Without the double hybrid the functionals' values of the reaction energy still span 58 kJ/mol, and no CCSD(T) decides between them. Its own record has more doubts.", "ωB97M-V": 160.6, "PBE0-D3(BJ)": 128.4, "r²SCAN-D4": 186.2, "ωB97M(2)": 240.5}, {"member": "Rh(iPr-amd)3", "ωB97M-V": 279.0, "PBE0-D3(BJ)": 259.2, "r²SCAN-D4": 258.6, "ωB97M(2)": 292.9}, {"member": "Ir(iPr-amd)3", "ωB97M-V": 316.7, "PBE0-D3(BJ)": 293.8, "r²SCAN-D4": 278.8, "ωB97M(2)": 326.5}, {"member": "Al(iPr-amd)3", "ωB97M-V": 503.4, "PBE0-D3(BJ)": 454.3, "r²SCAN-D4": 442.0, "ωB97M(2)": 485.2}, {"member": "Ga(iPr-amd)3", "ωB97M-V": 369.2, "PBE0-D3(BJ)": 343.8, "r²SCAN-D4": 330.9, "ωB97M(2)": 368.6}, {"member": "In(iPr-amd)3", "ωB97M-V": 352.9, "PBE0-D3(BJ)": 329.3, "r²SCAN-D4": 316.7, "ωB97M(2)": 352.8}], "agreement": {"margin": 4.0, "all methods": {"on_each_member's_sign": {"agree": 13, "disagree": 0}, "on_each_pair's_order": {"agree": 71, "disagree": 5, "too_close_to_tell": 2}}, "PBE0-D3(BJ) against ωB97M-V": {"on_each_member's_sign": {"agree": 13, "disagree": 0}, "on_each_pair's_order": {"agree": 73, "disagree": 0, "too_close_to_tell": 5}, "mean_difference": -27.4, "mean_absolute_difference_as_percent_of_the_mean_size": 7.7, "mean_absolute_difference_in_changes_between_members_as_percent_of_their_mean_size": 8.2}, "r²SCAN-D4 against ωB97M-V": {"on_each_member's_sign": {"agree": 13, "disagree": 0}, "on_each_pair's_order": {"agree": 72, "disagree": 2, "too_close_to_tell": 4}, "mean_difference": -24.2, "mean_absolute_difference_as_percent_of_the_mean_size": 8.8, "mean_absolute_difference_in_changes_between_members_as_percent_of_their_mean_size": 22.6}, "ωB97M(2) against ωB97M-V": {"on_each_member's_sign": {"agree": 13, "disagree": 0}, "on_each_pair's_order": {"agree": 73, "disagree": 2, "too_close_to_tell": 3}, "mean_difference": 8.16, "mean_absolute_difference_as_percent_of_the_mean_size": 4.2, "mean_absolute_difference_in_changes_between_members_as_percent_of_their_mean_size": 17.8}}}]}